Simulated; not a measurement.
{"formula": "MnTa2O6", "space_group": "Pbcn", "property": "refractive index and optical absorption", "method": {"name": "r²SCAN+U by independent particles, moved to HSE06's gap, without excitons, local fields, phonons or spin–orbit coupling", "program": "dft", "known_error": "We have no test on magnets, and in our tests on 54 other crystals with direct gaps over 1.2 eV, it missed the refractive index measured below the gap by 3% on average."}, "notes": ["In a magnet one shift for all transitions is crude, and those within an ion's own shell, which colour many such crystals, are missing.", "The onsets share the error of HSE06's gap. In our tests on 44 magnetic insulators of 3d metals, HSE06 missed the measured gap, mostly an edge of absorption, by 0.7 eV on average, and was usually too wide.", "Coordinates of k are in the reciprocal axes of the conventional cell.", "The remaining notes are on the crystal's structure and ground state.", "In our tests on oxides of divalent Mn or Ni, the gap in r²SCAN with a U was mostly too narrow, by up to 1.8 eV.", "r²SCAN+U can choose the wrong magnetic order, or give one to a crystal that really has none."], "values": {"refractive_index_at_long_wavelengths": 2.13, "electronic_permittivity": 4.52, "refractive_index_at_589_nm": 2.18, "refractive_index_at_589_nm_by_polarisation": {"along a": 2.2, "along b": 2.15, "along c": 2.2}, "birefringence_at_long_wavelengths": 0.047, "birefringence_at_589_nm": 0.055, "abbe_number": 27, "onset_of_direct_absorption_at_1_per_μm_eV": 4.19, "onset_above_band_gap_eV": 0.04, "onset_of_direct_absorption_at_10_per_μm_eV": 4.39, "direct_absorption_at_589_nm_per_μm": 0, "efficiency_of_an_ideal_solar_cell_0.5_μm_thick_by_direct_absorption_percent": 0.0}, "measured": ["Measured: size of the birefringence 0.15 (manganotantalite, single crystal, at 589 nm)."], "structure": {"cell": {"a": 14.458, "b": 5.787, "c": 5.091}, "sites": [["Mn", "4c", 0, 0.1732, 0.25], ["Ta", "8d", 0.1624, 0.3234, 0.7354], ["O", "8d", 0.0821, 0.1172, 0.5956], ["O", "8d", 0.0996, 0.4014, 0.0589], ["O", "8d", 0.2442, 0.3716, 0.4101]], "relaxed_in": "r²SCAN+U (U = 1.7 eV on Mn)", "starting_structure": "a measured one from the Crystallography Open Database"}, "ground_state": {"method": "r²SCAN+U", "program": "dft", "energy_above_hull_meV_per_atom": 0, "magnetic_order": "antiferromagnetic"}, "notes_on_the_results": {"notes": ["Every transition is moved up by 0.94 eV, which makes the least direct gap 4.15 eV, as in HSE06. That is also its band gap, to within 0.02 eV.", "The transition across r²SCAN+U's least direct gap, at a point near k = (0, 0, 0.4), is weak: its Kane energy 2|p|²/m is 0.02 eV, as a mean over polarisations (0.01 along a, 0.05 along b and 0.00 along c). That is summed over the 2 transitions within about 0.03 eV of the lowest. The first transition at that point whose mean Kane energy is 1 eV or more lies 2.23 eV higher.", "The polarisations' onsets lie close together: their spread, from where one reaches 1 per μm to where all do, is 0.05 eV.", "Up to 11 eV, the mean ε₂, smoothed, has peaks of 2.5 at 4.6 eV and 6.9 at 7.5 eV."]}, "run_times": {"this_property": ["HSE06 single point with band energies (36 atoms, 18 k-points, bands at 3 k-points, spin-polarised): 1.9 min on 16 vCPUs (AMD EPYC).", "r²SCAN+U single point with independent-particle optics, 2 runs (36 atoms, 100 k-points, spin-polarised): 1.8 min (1 k-point for the optics, 114 empty bands) and 31 min (157 empty bands) on 16 vCPUs (AMD EPYC).", "Together these used 9.4 vCPU-hours."]}}